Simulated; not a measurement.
{"material": "LaZn on AlGaN₂(000-1)", "family": "contacts to nitride semiconductors", "design": {"semiconductor": "AlGaN2", "face": "(000-1)", "contact": "LaZn"}, "name": "LaZn on AlGaN₂(000-1)", "semiconductor": "AlGaN2", "semiconductor_face": "(000-1)", "contact": "LaZn", "contact_structure": "relaxed from COD 9008827", "contact_space_group": "Pm-3m", "spin": "none, so any magnetic order is left out", "terminating_element": null, "segregated_element": null, "method": "Periodic cells of alternating semiconductor and contact, each with two interfaces and its own orientation of the contact, which takes the strain. The learned potential PET-MAD chose each cell's endings and arrangement. Our DFT code then relaxed all but the semiconductor's middle in r²SCAN (PAW, 480 eV). A barrier joins r²SCAN's Fermi level to the bulk's HSE06 band edges through the electrostatic potential in that middle, with spin–orbit coupling in the valence edge. It is the named face's, and the interface energy is the mean of that face's and the opposite one's. The interface energy is against the bulk semiconductor and the strained contact, whose strain energy is the learned potential's, at the chemical potentials given, which are in the middle of any range that is left free, and against the pure element for any added atoms. That with no reservoir has each cell at the potentials that favour it least, of those that the two crystals allow with the difference between the two mixed elements held as given. A relaxation has settled once its forces are under 0.12 eV/Å and the next step promises under 0.03 eV, or once they are under 0.35 eV/Å and two steps have gained under 0.03 eV.", "check_against_measurements": {"summary": "This method failed its comparison with measurements on such contacts. Against published electron barriers of 13 contacts on GaN and AlN, it was 1.16 eV off (root mean square), though studies of n-type and p-type layers differ by more than that among themselves. Within one study, the difference between two contacts was 1.00 eV off, which is worse than the 0.42 eV of predicting none. AlGaN₂, BN, most compounds and interface energies are unchecked. That comparison came before the search was made to favour stoichiometric faces, and a rerun of most of its cases was still worse than predicting none. The calculated gaps of GaN and AlN are 3.15 and 5.61 eV, against a measured 3.43 (Liu et al., MRS Proceedings) and 6.02 (Physical Review B 82, 075208, 2010). So these values are this method's, and aren't known to be a real contact's.", "properties": {}}, "notes": ["across this face the ordered alloy is a stack of pure planes, and each face is tried with only three of its four endings, so which parent compound's layer the contact meets, and a surplus of up to a plane, needn't be a preference", "on this polar face the barrier is rough, as the potential's slope in the semiconductor's middle is followed in a straight line to the face", "every interface is clean and at 0 K; the search lets the outer 3 to 4 Å of each crystal mix, which for a reactive metal can take up most or all of the contact, as that may be only 11 Å thick", "the search is short and can miss the lowest arrangement, and the barriers have no image lowering or band bending", "the k-mesh is shifted to leave out the zone's centre, so states at a band's very edge aren't sampled; a negative barrier means that the Fermi level lies in the band, and its size is rough", "VASP supplied the band edges' small steps from the k-mesh to the true extrema, and the spin–orbit shift", "the two mixed elements' chemical potentials differ as the energies of formation of AlN and GaN do, or as nearly as the contact allows", "in choosing the cells, any more or less N than a stoichiometric face has was priced at whichever end of the semiconductor's range of chemical potentials favours it least", "AlGaN₂ is an ordered crystal, which stands for the alloy with equal parts", "the search could add or remove outer atoms, so the element that meets the contact needn't be the one that usually ends this face"], "caution": "Some of these results are doubtful; see the notes after them.", "electron_barrier_eV": 2.27, "hole_barrier_eV": 1.91, "hse06_band_gap_eV": 4.18, "interface_energy_J_per_m2": -0.06, "interface_energy_with_no_reservoir_J_per_m2": 0.58, "values_are": "means over the cells", "cells_without_a_result": 0, "barrier_standard_error_eV": 0.54, "barrier_standard_error_is": "from these cells' scatter", "chemical_potentials_against_the_elements_eV": {"Al": -2.6, "Ga": -0.65, "N": -0.65, "La": -0.34, "Zn": -0.34}, "cells": [{"contact_face": "(100)", "contact_strains_percent": [2.7, -1.2], "area_angstrom2": 42.8, "formula": "Al20Ga20La12N44Zn9", "electron_barrier_eV": 1.73, "hole_barrier_eV": 2.46, "interface_energy_J_per_m2": -0.13, "rough_electron_barrier_at_the_opposite_face_eV": 1.24, "k_mesh": [6, 4, 1], "largest_force_eV_per_angstrom": 0.12, "relaxation_settled": true, "thickest_mixed_layer_angstrom": 1.8, "contact_atoms": 21, "contact_atoms_over_3.6_angstrom_from_the_semiconductors": 8, "structure_from_the_learned_potential": {"lattice_angstrom": [[4.718, 2.724, 0.0], [-6.291, 5.448, 0.0], [-0.64, 3.675, 34.574]], "species": ["Zn", "Zn", "Zn", "La", "La", "N", "N", "N", "La", "Ga", "Ga", "N", "N", "N", "N", "N", "Ga", "Ga", "Ga", "Al", "Al", "Al", "Al", "Al", "N", "N", "N", "N", "N", "Ga", "Ga", "Ga", "Ga", "Ga", "N", "N", "N", "N", "N", "Al", "Al", "Al", "Al", "Al", "N", "N", "N", "N", "N", "Ga", "Ga", "Ga", "Ga", "Ga", "N", "N", "N", "N", "N", "Al", "Al", "Al", "Al", "Al", "N", "N", "N", "N", "N", "Ga", "Ga", "Ga", "Ga", "Ga", "N", "N", "N", "N", "N", "Al", "Al", "Al", "Al", "Al", "N", "N", "N", "N", "N", "La", "La", "La", "N", "Zn", "Zn", "Zn", "La", "La", "La", "Zn", "Zn", "Zn", "La", "La", "La"], "cartesian_positions_angstrom": [[-0.525, 5.105, -12.813], [-4.094, 6.057, -12.659], [-1.48, 1.623, -12.701], [0.965, 2.89, -10.673], [-1.743, 7.574, -10.669], [-0.833, 4.955, -9.587], [-4.399, 6.092, -10.114], [-1.652, 1.341, -10.106], [-2.751, 3.843, -10.476], [-4.662, 6.312, -8.165], [3.135, 3.704, -8.162], [-1.574, 8.105, -7.521], [1.518, 2.753, -7.515], [-3.144, 5.491, -7.25], [-1.531, 2.701, -7.242], [-0.013, 5.439, -7.026], [-0.108, 3.793, -7.949], [-1.483, 6.173, -7.954], [-3.155, 3.622, -7.293], [-3.156, 5.525, -5.327], [-1.509, 2.675, -5.322], [-0.029, 5.43, -5.197], [0.001, -0.008, -5.496], [1.57, 2.724, -5.494], [-4.754, 6.373, -4.88], [-3.113, 3.65, -4.86], [-1.584, 6.39, -4.798], [3.146, 3.589, -4.879], [0.028, 3.603, -4.798], [-4.718, 6.356, -2.846], [-3.145, 3.632, -2.846], [-1.573, 6.356, -2.846], [3.145, 3.632, -2.846], [0.0, 3.632, -2.846], [-3.145, 5.448, -2.178], [-1.573, 2.724, -2.178], [0.0, 5.448, -2.178], [0.0, 0.0, -2.178], [1.573, 2.724, -2.178], [-3.145, 5.448, -0.286], [-1.573, 2.724, -0.286], [0.0, 5.448, -0.286], [0.0, 0.0, -0.286], [1.573, 2.724, -0.286], [-4.718, 6.356, 0.286], [-3.145, 3.632, 0.286], [-1.573, 6.356, 0.286], [3.145, 3.632, 0.286], [0.0, 3.632, 0.286], [-4.718, 6.356, 2.252], [-3.145, 3.632, 2.252], [-1.573, 6.356, 2.252], [3.145, 3.632, 2.252], [0.0, 3.632, 2.252], [-3.145, 5.448, 2.919], [-1.573, 2.724, 2.919], [0.0, 5.448, 2.919], [0.0, 0.0, 2.919], [1.573, 2.724, 2.919], [-3.145, 5.452, 4.807], [-1.572, 2.723, 4.81], [-0.002, 5.45, 4.807], [0.005, -0.0, 4.806], [1.574, 2.72, 4.806], [-4.717, 6.354, 5.407], [-3.149, 3.637, 5.383], [-1.575, 6.36, 5.402], [3.148, 3.624, 5.387], [0.004, 3.632, 5.386], [-3.16, 3.648, 7.326], [3.154, 3.61, 7.33], [0.005, 3.631, 7.333], [-1.576, 6.372, 7.356], [-4.712, 6.353, 7.365], [-1.589, 2.714, 7.949], [-0.006, 5.451, 8.011], [1.575, 2.724, 8.033], [-3.133, 5.45, 8.055], [0.007, 0.011, 8.068], [-1.644, 2.685, 9.787], [-0.022, 5.414, 9.876], [1.553, 2.753, 9.905], [-3.08, 5.44, 9.938], [0.031, 0.05, 9.963], [-0.07, 3.6, 10.463], [-3.149, 3.602, 10.547], [3.138, 3.655, 10.595], [-1.541, 6.4, 10.627], [-4.655, 6.366, 10.626], [-0.923, 2.874, 12.582], [2.87, 1.906, 12.573], [0.187, 6.756, 12.589], [-3.98, 5.666, 14.349], [1.353, 4.24, 14.486], [-1.964, 5.168, 14.54], [0.331, 0.77, 14.531], [-0.908, 2.9, 16.476], [2.76, 1.918, 16.213], [0.282, 6.697, 16.215], [1.463, 4.246, 18.117], [0.393, 0.581, 18.2], [-2.066, 5.318, 18.13], [-0.878, 2.948, 20.055], [2.765, 2.024, 20.062], [0.268, 6.539, 19.992]]}, "structure_relaxed_in_r2scan": {"lattice_angstrom": [[4.718, 2.724, 0.0], [-6.291, 5.448, 0.0], [-0.693, 3.566, 34.627]], "species": ["Zn", "Zn", "Zn", "La", "La", "N", "N", "N", "La", "Ga", "Ga", "N", "N", "N", "N", "N", "Ga", "Ga", "Ga", "Al", "Al", "Al", "Al", "Al", "N", "N", "N", "N", "N", "Ga", "Ga", "Ga", "Ga", "Ga", "N", "N", "N", "N", "N", "Al", "Al", "Al", "Al", "Al", "N", "N", "N", "N", "N", "Ga", "Ga", "Ga", "Ga", "Ga", "N", "N", "N", "N", "N", "Al", "Al", "Al", "Al", "Al", "N", "N", "N", "N", "N", "Ga", "Ga", "Ga", "Ga", "Ga", "N", "N", "N", "N", "N", "Al", "Al", "Al", "Al", "Al", "N", "N", "N", "N", "N", "La", "La", "La", "N", "Zn", "Zn", "Zn", "La", "La", "La", "Zn", "Zn", "Zn", "La", "La", "La"], "cartesian_positions_angstrom": [[-0.461, 5.147, -12.88], [-4.121, 6.135, -12.778], [-1.358, 1.604, -12.79], [1.058, 2.937, -10.663], [-1.655, 7.607, -10.662], [-0.895, 4.946, -9.542], [-4.396, 6.161, -10.103], [-1.567, 1.286, -10.1], [-2.684, 3.893, -10.656], [-4.635, 6.314, -8.143], [3.154, 3.726, -8.141], [-1.566, 8.108, -7.502], [1.521, 2.762, -7.506], [-3.142, 5.476, -7.228], [-1.545, 2.715, -7.228], [0.043, 5.472, -7.023], [-0.126, 3.81, -7.909], [-1.484, 6.159, -7.904], [-3.173, 3.615, -7.79], [-3.153, 5.469, -5.355], [-1.558, 2.709, -5.355], [0.011, 5.454, -5.222], [-0.006, -0.01, -5.494], [1.563, 2.724, -5.495], [-4.75, 6.364, -4.859], [-3.115, 3.65, -4.767], [-1.583, 6.382, -4.788], [3.138, 3.602, -4.859], [0.019, 3.609, -4.788], [-4.718, 6.356, -2.846], [-3.145, 3.632, -2.846], [-1.573, 6.356, -2.846], [3.145, 3.632, -2.846], [0.0, 3.632, -2.846], [-3.145, 5.448, -2.178], [-1.573, 2.724, -2.178], [0.0, 5.448, -2.178], [0.0, 0.0, -2.178], [1.573, 2.724, -2.178], [-3.145, 5.448, -0.286], [-1.573, 2.724, -0.286], [0.0, 5.448, -0.286], [0.0, 0.0, -0.286], [1.573, 2.724, -0.286], [-4.718, 6.356, 0.286], [-3.145, 3.632, 0.286], [-1.573, 6.356, 0.286], [3.145, 3.632, 0.286], [0.0, 3.632, 0.286], [-4.718, 6.356, 2.252], [-3.145, 3.632, 2.252], [-1.573, 6.356, 2.252], [3.145, 3.632, 2.252], [0.0, 3.632, 2.252], [-3.145, 5.448, 2.919], [-1.573, 2.724, 2.919], [0.0, 5.448, 2.919], [0.0, 0.0, 2.919], [1.573, 2.724, 2.919], [-3.146, 5.454, 4.815], [-1.575, 2.722, 4.817], [-0.003, 5.449, 4.814], [0.004, -0.0, 4.814], [1.574, 2.72, 4.813], [-4.718, 6.355, 5.4], [-3.151, 3.638, 5.376], [-1.574, 6.361, 5.393], [3.148, 3.624, 5.38], [0.002, 3.631, 5.378], [-3.162, 3.646, 7.333], [3.154, 3.609, 7.341], [0.005, 3.63, 7.338], [-1.576, 6.373, 7.362], [-4.714, 6.354, 7.374], [-1.587, 2.715, 7.934], [-0.007, 5.447, 7.99], [1.575, 2.727, 8.018], [-3.134, 5.45, 8.026], [0.007, 0.011, 8.051], [-1.648, 2.695, 9.787], [-0.03, 5.414, 9.877], [1.558, 2.752, 9.917], [-3.092, 5.443, 9.934], [0.033, 0.039, 9.978], [-0.071, 3.598, 10.449], [-3.16, 3.606, 10.496], [3.143, 3.66, 10.561], [-1.544, 6.389, 10.581], [-4.653, 6.372, 10.58], [-0.884, 2.782, 12.574], [2.846, 1.858, 12.633], [0.238, 6.685, 12.644], [-3.954, 5.602, 14.364], [1.452, 4.214, 14.531], [-1.933, 5.147, 14.541], [0.322, 0.615, 14.525], [-0.854, 2.848, 16.378], [2.768, 1.826, 16.265], [0.324, 6.676, 16.269], [1.499, 4.178, 18.123], [0.356, 0.528, 18.255], [-2.006, 5.256, 18.154], [-0.859, 2.905, 20.034], [2.765, 1.933, 20.134], [0.318, 6.5, 20.037]]}}, {"contact_face": "(111)", "contact_strains_percent": [2.7, 2.7], "area_angstrom2": 25.7, "formula": "Al12Ga13La8N27Zn6", "electron_barrier_eV": 2.81, "hole_barrier_eV": 1.37, "interface_energy_J_per_m2": 0.01, "rough_electron_barrier_at_the_opposite_face_eV": 0.23, "k_mesh": [6, 6, 1], "largest_force_eV_per_angstrom": 0.09, "relaxation_settled": true, "thickest_mixed_layer_angstrom": 2.3, "contact_atoms": 14, "contact_atoms_over_3.6_angstrom_from_the_semiconductors": 5, "structure_from_the_learned_potential": {"lattice_angstrom": [[4.718, 2.724, 0.0], [-4.718, 2.724, 0.0], [-2.086, 0.196, 37.624]], "species": ["Zn", "La", "Zn", "N", "La", "Ga", "La", "N", "Ga", "N", "N", "N", "Ga", "Ga", "Al", "Al", "Al", "N", "N", "N", "Ga", "Ga", "Ga", "N", "N", "N", "Al", "Al", "Al", "N", "N", "N", "Ga", "Ga", "Ga", "N", "N", "N", "Al", "Al", "Al", "N", "N", "N", "Ga", "Ga", "Ga", "N", "N", "N", "Al", "Al", "Al", "N", "N", "N", "La", "Zn", "N", "La", "Zn", "La", "Zn", "La", "Zn", "La"], "cartesian_positions_angstrom": [[-1.696, 1.721, -15.592], [1.438, 1.691, -14.456], [-0.058, 4.285, -13.127], [0.994, 2.58, -12.439], [-1.65, 1.564, -12.183], [-0.256, 4.592, -10.588], [1.309, 1.923, -10.335], [-1.332, 0.745, -9.988], [-1.534, 0.918, -8.104], [1.572, 2.763, -7.367], [-1.518, 2.685, -7.298], [-0.063, -0.022, -7.242], [-0.041, 3.697, -8.132], [-3.147, 3.593, -7.365], [-1.511, 2.691, -5.372], [-0.054, -0.03, -5.347], [1.574, 2.787, -5.405], [-3.139, 3.637, -4.948], [-1.581, 0.908, -4.809], [0.007, 3.626, -4.808], [-3.145, 3.632, -2.846], [-1.573, 0.908, -2.846], [0.0, 3.632, -2.846], [-1.573, 2.724, -2.178], [0.0, 0.0, -2.178], [1.573, 2.724, -2.178], [-1.573, 2.724, -0.286], [0.0, 0.0, -0.286], [1.573, 2.724, -0.286], [-3.145, 3.632, 0.286], [-1.573, 0.908, 0.286], [0.0, 3.632, 0.286], [-3.145, 3.632, 2.252], [-1.573, 0.908, 2.252], [0.0, 3.632, 2.252], [-1.573, 2.724, 2.919], [0.0, 0.0, 2.919], [1.573, 2.724, 2.919], [-1.571, 2.725, 4.817], [0.001, 0.001, 4.816], [1.573, 2.723, 4.816], [-3.145, 3.63, 5.388], [-1.575, 0.908, 5.384], [0.002, 3.633, 5.386], [-1.581, 0.912, 7.346], [0.008, 3.636, 7.35], [-3.145, 3.627, 7.354], [-1.561, 2.729, 8.005], [4.704, 2.732, 8.007], [1.574, 2.715, 8.014], [-0.064, 0.035, 9.894], [-1.506, 2.762, 9.893], [1.571, 2.657, 9.907], [-3.143, 3.57, 10.499], [0.048, 3.664, 10.52], [-1.622, 0.942, 10.537], [-3.142, 1.856, 12.271], [0.012, 1.893, 13.756], [-1.798, 1.656, 14.542], [2.914, 1.919, 14.685], [1.197, 4.616, 15.622], [-0.515, 1.851, 16.728], [2.558, 1.838, 17.875], [0.974, 4.589, 18.906], [-0.616, 1.89, 19.929], [2.514, 1.905, 21.071]]}, "structure_relaxed_in_r2scan": {"lattice_angstrom": [[4.718, 2.724, 0.0], [-4.718, 2.724, 0.0], [-1.949, 0.1, 37.746]], "species": ["Zn", "La", "Zn", "N", "La", "Ga", "La", "N", "Ga", "N", "N", "N", "Ga", "Ga", "Al", "Al", "Al", "N", "N", "N", "Ga", "Ga", "Ga", "N", "N", "N", "Al", "Al", "Al", "N", "N", "N", "Ga", "Ga", "Ga", "N", "N", "N", "Al", "Al", "Al", "N", "N", "N", "Ga", "Ga", "Ga", "N", "N", "N", "Al", "Al", "Al", "N", "N", "N", "La", "Zn", "N", "La", "Zn", "La", "Zn", "La", "Zn", "La"], "cartesian_positions_angstrom": [[-1.724, 1.734, -15.704], [1.411, 1.738, -14.556], [-0.099, 4.301, -13.113], [1.031, 2.628, -12.576], [-1.721, 1.618, -12.264], [-0.326, 4.642, -10.519], [1.181, 2.05, -10.455], [-1.329, 0.828, -10.025], [-1.535, 0.932, -8.118], [1.577, 2.746, -7.368], [-1.525, 2.686, -7.271], [-0.052, 0.004, -7.226], [-0.043, 3.71, -8.107], [-3.136, 3.573, -7.593], [-1.54, 2.702, -5.374], [-0.032, -0.012, -5.354], [1.574, 2.755, -5.422], [-3.14, 3.638, -4.858], [-1.585, 0.905, -4.798], [0.008, 3.626, -4.807], [-3.145, 3.632, -2.846], [-1.573, 0.908, -2.846], [0.0, 3.632, -2.846], [-1.573, 2.724, -2.178], [0.0, 0.0, -2.178], [1.573, 2.724, -2.178], [-1.573, 2.724, -0.286], [0.0, 0.0, -0.286], [1.573, 2.724, -0.286], [-3.145, 3.632, 0.286], [-1.573, 0.908, 0.286], [0.0, 3.632, 0.286], [-3.145, 3.632, 2.252], [-1.573, 0.908, 2.252], [0.0, 3.632, 2.252], [-1.573, 2.724, 2.919], [0.0, 0.0, 2.919], [1.573, 2.724, 2.919], [-1.573, 2.726, 4.824], [-0.001, 0.0, 4.824], [1.572, 2.723, 4.823], [-3.147, 3.631, 5.381], [-1.576, 0.91, 5.377], [0.002, 3.633, 5.38], [-1.582, 0.912, 7.351], [0.006, 3.635, 7.356], [-3.146, 3.627, 7.36], [-1.564, 2.727, 7.994], [4.704, 2.731, 7.993], [1.573, 2.716, 8.001], [-0.064, 0.036, 9.896], [-1.512, 2.758, 9.898], [1.569, 2.656, 9.911], [-3.145, 3.571, 10.487], [0.044, 3.665, 10.501], [-1.624, 0.939, 10.521], [-3.157, 1.85, 12.274], [-0.023, 1.866, 13.727], [-1.812, 1.666, 14.59], [2.834, 1.951, 14.761], [1.164, 4.619, 15.612], [-0.514, 1.894, 16.711], [2.562, 1.846, 17.947], [1.054, 4.572, 18.894], [-0.519, 1.865, 19.948], [2.626, 1.833, 21.19]]}}], "notes_on_the_results": {"notes": ["in cell 1 the two interfaces together hold much more N than the semiconductor's formula gives, as the search could add and remove atoms; a real contact with less N to draw on could have another barrier", "in all of its cells the two crystals have mixed, so the interface isn't abrupt: the barrier there is that of the mixed layer found, and not of the contact's own crystal and face, and the interface energy includes the heat of that reaction, as far as this thin cell and short search let it go", "the search could add or remove atoms at the chemical potentials given, as if from a reservoir, and the interface energy includes what that gained; had the two crystals been their only source, with pure elements left over or the alloy's proportions shifted, the same cells would give 0.58 J/m², or less if those elements reacted in turn"]}, "run_times": ["structure search with the learned potential PET-MAD, 2 runs (66 to 105 atoms): 432 to 692 s each on 16 vCPUs (AMD EPYC).", "r²SCAN relaxation in our DFT code, 2 runs (66 to 105 atoms): 117 to 213 s each on 16 vCPUs (AMD EPYC, Intel Xeon).", "r²SCAN single point in our DFT code (105 atoms): 222 s on 16 vCPUs (AMD EPYC).", "r²SCAN single point in our DFT code (66 atoms): 62 s on 16 vCPUs (Intel Xeon)."]}